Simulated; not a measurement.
{"formula": "BaPt2Si2", "space_group": "C2/c", "property": "surface energy and work function", "of": {"face": "(3 1 -3)", "termination": "BaPt2Si, with 2 Si at 0.37 Å beneath it as cut"}, "method": {"name": "r²SCAN on a slab", "program": "dft", "known_error": "In our r²SCAN tests, work functions were 0.2 eV too low on average and up to 0.7 (37 faces of 16 crystals), and five elements' mean surface energies within 21% of measurement; compounds' are untested."}, "notes": ["The surface stress is rough: in our test on one face of a metal, it went from 0.8 to 1.9 N/m with the mesh and the thickness.", "The cut breaks 9.0 Ba–Pt (3.46 to 3.70 Å), 9.0 Ba–Si (3.34 to 3.68 Å), 6.7 Pt–Si (2.39 to 2.44 Å), 3.4 Ba–Ba (4.22 Å) and 1.1 Pt–Pt (2.82 Å) bonds per nm², for the two new faces together.", "The slab is bare and stoichiometric. A learned potential (PET-OMat) chose its cut and starting positions, from which r²SCAN relaxed it. A reconstruction may have been missed, and no other thickness was tried.", "The values leave out spin–orbit coupling."], "values": {"surface_energy_J_per_m2": 1.02, "work_function_eV": 3.69, "tensile_surface_stress_averaged_over_directions_N_per_m": 0.4, "outer_atoms_move_out_from_slab_middle_A": {"Ba": -0.08, "Pt": {"least": -0.28, "greatest": -0.18}, "Si": -0.1}}, "structure": {"cell": {"a": 10.798, "b": 6.907, "c": 7.775, "beta": 131.99}, "sites": [["Ba", "4e", 0, 0.1188, 0.25], ["Pt", "8f", 0.1212, 0.3998, 0.7097], ["Si", "8f", 0.1771, 0.3422, 0.0653]], "relaxed_in": "r²SCAN", "starting_structure": "a guess, made by putting other elements into another crystal's structure, and relaxing or resizing it with learned potentials", "slab": {"atoms": 50, "thickness_A": 12.1, "surface_cell": {"a": 8.04, "b": 11.68, "gamma": 108.8}}}, "ground_state": {"method": "r²SCAN", "program": "dft", "energy_above_hull_meV_per_atom": 0, "magnetic_order": "none"}, "run_times": {"this_property": ["The learned potential PET-OMat, first guess at the structure, which DFT may not use (10 atoms): 10 s on 4 vCPUs (AMD EPYC).", "The learned potential PET-OMat, screening and relaxations of candidate slabs, 3 runs (at most 112 atoms): from 75 s (1 face) to 2.3 min (15 faces) on 16 vCPUs, summing to 5.0 min.", "r²SCAN relaxation in a fixed cell, 3 runs (cell with vacuum): from 89 s (30 atoms, 36 k-points, 6 steps) to 1.7 min (30 atoms, 36 k-points, 5 steps) on 16 vCPUs (Intel Xeon), summing to 4.9 min.", "r²SCAN single point, 6 runs: from 26 s (10 atoms, 972 k-points) to 2.2 min (10 atoms, 945 k-points) on 16 vCPUs (Intel Xeon), summing to 7.9 min.", "Together these used 4.8 vCPU-hours.", "These runs were for 3 cuts of its faces together."]}}